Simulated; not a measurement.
{"formula": "Ca2PtCu3Ga4", "space_group": "P-4m2", "property": "Bader charges", "method": {"name": "r²SCAN, with Bader's analysis of the density", "program": "our DFT code", "known_error": "In our tests on over 100 crystals, our DFT code's and VASP's mean charges of an element differed by 0.01 e in the median, and by about 0.3 e at most, in perchlorates, where our DFT code's match a calculation with all the electrons."}, "notes": ["Sites are numbered by element in the order of the structure's list, and are given only where an element's atoms differ by 0.05 e or more.", "A Bader charge is not an oxidation state: in a salt it's usually smaller, and in an alloy it also counts how the atoms share the space.", "Our own script averages the atoms' charges, and gives any maximum of the density on a bond between two like atoms of a non-metal or metalloid to those atoms.", "Electrons between the atoms, as in an electride, count as an atom's unless the density has a maximum there.", "The values leave out spin–orbit coupling."], "values": {"mean_charges_e": {"Ca": 1.41, "Pt": -1.22, "Cu": -0.48, "Ga": -0.04}, "charges_of_unlike_sites_e": {"Cu1": -0.14, "Cu2": -0.65, "Ga1": -0.1, "Ga2": -0.12, "Ga3": 0.03}, "mean_basin_volumes_Å3": {"Ca": 13.7, "Pt": 24.8, "Cu": 17.4, "Ga": 18.0}}, "structure": {"cell": {"a": 4.104, "c": 10.473}, "sites": [["Ca", "2g", 0, 0.5, 0.2538], ["Pt", "1a", 0, 0, 0], ["Cu", "1b", 0.5, 0.5, 0], ["Cu", "2g", 0, 0.5, 0.6338], ["Ga", "1c", 0.5, 0.5, 0.5], ["Ga", "1d", 0, 0, 0.5], ["Ga", "2g", 0, 0.5, 0.8658]], "relaxed_in": "r²SCAN", "starting_structure": "a calculated one from the Alexandria database"}, "ground_state": {"method": "r²SCAN", "program": "our DFT code", "energy_above_hull_meV_per_atom": 37, "magnetic_order": "none"}, "run_times": {"this_property": ["Our DFT code, r²SCAN single point with Bader charges (10 atoms, 486 k-points): 46 s on 4 vCPUs (AMD EPYC)."]}}